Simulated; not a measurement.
{"formula": "HfZr2As3", "space_group": "Immm", "property": "plasma frequency and Fermi velocity", "method": {"name": "r²SCAN", "program": "The DFT code and BoltzTraP2 26.3.1", "known_error": "In our tests on 28 metals, its plasma frequencies missed the measured ones by 13% in the median and were mostly too high, most of all in the magnets Fe and FeSn, at 1.7 and 2.6 times the measured."}, "notes": ["BoltzTraP2 interpolated the bands from 711 irreducible k-points. The sums over the Fermi surface are at 300 K, without spin–orbit coupling. The plasma frequency is Drude's, unscreened. All electrons are taken to have one mean free path λ, which isn't calculated. Correlations that make electrons heavier are left out."], "values": {"plasma_frequency_eV": 5.59, "rms_fermi_velocity_1e5_m_per_s": 7.29, "resistivity_times_mean_free_path_1e-16_ohm_m2": 11.9, "lowest_plasma_frequency_eV": 4.94, "highest_plasma_frequency_eV": 6.24, "resistivity_times_mean_free_path_along_best_axis_1e-16_ohm_m2": 9.86, "resistivity_times_mean_free_path_along_worst_axis_1e-16_ohm_m2": 14.7}, "structure": {"cell": {"a": 3.843, "b": 5.442, "c": 11.547}, "sites": [["Hf", "2a", 0, 0, 0], ["Zr", "4i", 0, 0, 0.3293], ["As", "2d", 0.5, 0, 0.5], ["As", "4j", 0.5, 0, 0.1629]], "relaxed_in": "r²SCAN", "starting_structure": "a calculated one from the Alexandria database"}, "ground_state": {"method": "r²SCAN", "program": "dft", "energy_above_hull_meV_per_atom": 73, "magnetic_order": "none"}, "notes_on_the_results": {"notes": ["The plasma frequency is 6.24 eV along b, 5.50 along a and 4.94 along c, with a root mean square of 5.59. On their own k-mesh, these sums have 0.45 states per eV and atom at the Fermi level.", "The resistivity times λ is 9.86 × 10⁻¹⁶ Ω m² along b, 12.0 along a and 14.7 along c, with a harmonic mean of 11.9."]}, "run_times": {"this_property": ["r²SCAN single point with band energies (6 atoms, 432 k-points, bands at 110 k-points): 21 s on 4 vCPUs (Intel Xeon).", "r²SCAN single point with band energies, 4 runs (6 atoms, 432 k-points): from 14 s (bands at 320 k-points) to 30 s (bands at 711 k-points) on 16 vCPUs (Intel Xeon), summing to 81 s.", "BoltzTraP2, band interpolation and Boltzmann transport, 3 runs (6 atoms, 6 bands): from 8 s (110 irreducible k-points) to 10 s (290 irreducible k-points) on 4 vCPUs (AMD EPYC), summing to 26 s.", "Together these used 25 vCPU-minutes."]}}